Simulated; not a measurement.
{"formula": "Li6Zr6HCl18", "space_group": "P1", "property": "surface energy and band edges", "of": {"face": "(0 1 0)", "terminations": ["Cl, with Li at 0.33 Å, Cl at 0.64 Å and Li at 0.94 Å beneath it as cut", "Cl, with Li at 0.37 Å beneath it as cut"]}, "method": {"name": "r²SCAN on a slab", "program": "dft"}, "notes": ["The cut parts a slightly buckled plane of atoms, and a face that ends in the whole plane can have very different values.", "The cut breaks 9.7 Li–Cl (2.42 to 2.63 Å) bonds per nm², for the two new faces together.", "The slab's two sides differ, so its energy and stress are their means, and any pair of numbers is in the order of the terminations.", "The slab is bare and stoichiometric. A learned potential (PET-OMat) chose its cut.", "The remaining notes are on the crystal's structure and ground state.", "r²SCAN can choose the wrong magnetic order, or give one to a crystal that really has none."], "caution": "Some of these results are doubtful; see the notes after them.", "structure": {"cell": {"a": 8.899, "b": 9.686, "c": 9.702, "alpha": 110.86, "beta": 107.85, "gamma": 107.77}, "sites": [["Li", "1a", 0, 0, 0], ["Li", "1a", 0.0671, 0.5179, 0.693], ["Li", "1a", 0.2531, 0.372, 0.4439], ["Li", "1a", 0.3321, 0.8987, 0.1466], ["Li", "1a", 0.4472, 0.822, 0.5247], ["Li", "1a", 0.8816, 0.0698, 0.626], ["Zr", "1a", 0.4097, 0.3533, 0.8415], ["Zr", "1a", 0.504, 0.3111, 0.1606], ["Zr", "1a", 0.641, 0.6765, 0.2137], ["Zr", "1a", 0.688, 0.2208, 0.9347], ["Zr", "1a", 0.8284, 0.5843, 0.9829], ["Zr", "1a", 0.9142, 0.5366, 0.2982], ["H", "1a", 0.6702, 0.4378, 0.0778], ["Cl", "1a", 0.0349, 0.7494, 0.8838], ["Cl", "1a", 0.1045, 0.2546, 0.5785], ["Cl", "1a", 0.136, 0.7068, 0.2302], ["Cl", "1a", 0.1928, 0.1841, 0.9122], ["Cl", "1a", 0.2226, 0.635, 0.5644], ["Cl", "1a", 0.2945, 0.1443, 0.2615], ["Cl", "1a", 0.3541, 0.6056, 0.9695], ["Cl", "1a", 0.4063, 0.0852, 0.6575], ["Cl", "1a", 0.4552, 0.5494, 0.3347], ["Cl", "1a", 0.5064, 0.0332, 0.0178], ["Cl", "1a", 0.5617, 0.5028, 0.7143], ["Cl", "1a", 0.5986, 0.9395, 0.3773], ["Cl", "1a", 0.7314, 0.9541, 0.7703], ["Cl", "1a", 0.7666, 0.3929, 0.4319], ["Cl", "1a", 0.8192, 0.8592, 0.1245], ["Cl", "1a", 0.8765, 0.3454, 0.8122], ["Cl", "1a", 0.9206, 0.8065, 0.4879], ["Cl", "1a", 0.9765, 0.2883, 0.1739]], "relaxed_in": "r²SCAN", "starting_structure": "a calculated one from the Materials Project", "slab": {"atoms": 93, "thickness_A": 24.0, "surface_cell": {"a": 8.9, "b": 9.7, "gamma": 107.9}}}, "values": {"mean_surface_energy_J_per_m2": null, "ionisation_energy_eV": null, "electron_affinity_eV": null}, "ground_state": {"method": "r²SCAN", "program": "dft", "energy_above_hull_meV_per_atom": 8, "magnetic_order": "ferromagnetic", "kind_of_order_is_decided_in_this_method": false}, "notes_on_the_results": {"notes": ["As cut, the slab has an electric field inside, from a polar cut or from charge that passes between its sides, and it wasn't relaxed. Another termination of this face needn't have one. Such a field tilts a slab's levels, and makes its energy depend on its thickness. So its figures are unreliable, and none is given as a value.", "The remaining notes are on the crystal's structure and ground state.", "The crystal's relaxation began in space group R-3 with 31 atoms in the primitive cell, and didn't keep that symmetry.", "In r²SCAN, a gap as narrow as this crystal's is often half the real one, or less."], "on_the_method": {"known_error": "None applies, since it gives no value."}}, "run_times": {"this_property": ["The learned potential PET-OMat, first guess at the structure, which DFT may not use (31 atoms): 10 s on 4 vCPUs (AMD EPYC).", "The learned potential PET-OMat, screening and relaxations of candidate slabs, 8 runs: from 11 s (at most 96 atoms) to 6.7 min (at most 200 atoms, 12 faces) on 16 vCPUs (AMD EPYC), summing to 21 min.", "r²SCAN single point, 25 runs (spin-polarised): from 51 s (31 atoms, 52 k-points) to 15 min (124 atoms, 12 k-points, cell with vacuum) on 16 vCPUs, summing to 2.6 h.", "r²SCAN single point, 5 runs (186 atoms, 12 k-points, spin-polarised, cell with vacuum): 14 to 31 min each on 32 vCPUs (Intel Xeon), summing to 1.8 h.", "r²SCAN relaxation in a fixed cell, 6 runs (124 atoms, 4 k-points, spin-polarised, cell with vacuum): from 11 min (12 steps) to 22 min (13 steps) on 16 vCPUs (AMD EPYC), summing to 96 min.", "r²SCAN relaxation in a fixed cell, 7 runs (spin-polarised, cell with vacuum): from 11 min (186 atoms, 4 k-points, 8 steps) to 18 min (186 atoms, 6 k-points, 8 steps) on 32 vCPUs, summing to 97 min.", "r²SCAN single point with band energies (186 atoms, 12 k-points, bands at 10 k-points, spin-polarised, cell with vacuum): 29 min on 32 vCPUs (Intel Xeon).", "r²SCAN single point with band energies, 7 runs (spin-polarised): from 28 s (31 atoms, 18 k-points, bands at 1 k-point) to 18 min (186 atoms, 4 k-points, bands at 10 k-points, cell with vacuum) on 16 vCPUs (AMD EPYC), summing to 83 min.", "HSE06 single point with band energies (31 atoms, 18 k-points, bands at 3 k-points, spin-polarised): 1.8 min on 32 vCPUs (AMD EPYC).", "Together these used 219 vCPU-hours.", "These runs were for 8 cuts of its faces together."]}}